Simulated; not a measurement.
{"formula": "Mg3ZnO4", "space_group": "Cmmm", "property": "point defect", "of": {"defect": "interstitial Zn"}, "method": {"name": "r²SCAN supercell at one k-point, searched from several starting structures in PBEsol, relaxed in VASP, given its energies by single points in our DFT code, corrected for its size, and set against HSE06's band edges", "program": "VASP 6.6.1 for the supercells' structures, with our DFT code for their energies, our DFT code for the band edges and the permittivity, and pydefect 0.10.1 for the correction", "known_error": "This sort of defect wasn't checked systematically, but donors' levels deeper than 0.1 eV were 0.4 eV from measured ones on average, and anion vacancies' 0.6 eV; formation energies were 0.5 eV off for Schottky and Frenkel pairs, nearly all in halides, and a like calculation of neutral oxygen vacancies was 0.8 eV off. All those tests but the oxygen vacancies' had VASP's energies for the supercells, and not our DFT code's. The cells weren't relaxed again in our DFT code, which would usually change the energies only slightly."}, "notes": ["Charges from +2 to 0 were calculated, in a supercell of 96 atoms whose images lie 10.3 Å apart. There, at one mean-value k-point, away from Γ, VASP relaxed six defect structures with PBEsol, and then, with r²SCAN, the best at each charge that the defect held. A relaxation stops, often at its first step in the second functional, once it is predicted to gain under 4 meV more in the first or 8 meV in the second, and that gain is counted. One that runs out of steps may have up to 50 meV left. The size correction (after Kumagai and Oba) uses a static permittivity of 12.0 to 12.8 by axis.", "Only its likeliest places were calculated, so a lower one may have been missed. Only the nearest neighbours are listed, so longer bonds may be left out. HSE06 often makes so wide a gap too narrow, by a few tenths of an eV or, in the widest, by over 2 eV, so levels may lie further from one edge or both than is given, and one just inside the true gap may be missed. The edges' error also passes into the formation energies of charged states, and of those with a shallow or localised carrier.", "The remaining notes are on the crystal's structure and ground state.", "The gap in r²SCAN is typically 20 to 30% too narrow, by our tests."], "caution": "Some of these results are doubtful; see the notes after them.", "values": {"host_band_gap_eV": 5.29, "stable_charges": [2, 1], "further_charges_may_be_stable": true, "transition_levels": [{"charges": "+2/+1", "above_valence_band_eV": null, "below_conduction_band_eV": null}], "formation_energy_with_fermi_level_at_valence_band_top_eV": {"+2": -1.0, "+1": null}, "formation_energy_with_fermi_level_in_mid_gap_eV": 4.29, "growth_for_these_energies": {"favours_the_defect": "most", "chemical_potentials_from_elements_at_0_K_eV": {"Zn": 0.0}, "in_equilibrium_with": ["the phases into which the crystal would decompose, in its place", "elemental Zn"]}, "opposite_growth": {"chemical_potentials_from_elements_at_0_K_eV": {"Zn": -2.17}, "in_equilibrium_with": ["the phases into which the crystal would decompose, in its place", "O₂ gas at 1000 K and 1 bar", "solid ZnO from the Materials Project"], "adds_to_formation_energy_eV": 2.17}, "unpaired_electrons": {"+2": 0, "+1": 1}}, "structure": {"cell": {"a": 5.965, "b": 8.44, "c": 2.987}, "sites": [["Mg", "2a", 0, 0, 0], ["Mg", "4f", 0.25, 0.25, 0.5], ["Zn", "2b", 0.5, 0, 0], ["O", "4h", 0.2452, 0, 0.5], ["O", "4i", 0, 0.2473, 0]], "relaxed_in": "r²SCAN", "starting_structure": "a calculated one from the Alexandria database"}, "ground_state": {"method": "r²SCAN", "program": "our DFT code", "energy_above_hull_meV_per_atom": 24, "magnetic_order": "none"}, "notes_on_the_results": {"notes": ["Aligned by the mean electrostatic potential, HSE06's valence-band top lies 0.94 eV below r²SCAN's, and its conduction-band bottom 0.16 eV above r²SCAN's, whose gap is 4.19 eV with the supercell's settings. Unless it is said below, a deep level stays put while those edges move, so its depth changes by that edge's shift.", "The formation energies and levels are from single points in our DFT code with r²SCAN, at the same k-point, on the structures that VASP relaxed: the perfect cell's and the defect's at charges of +2, +1 and 0, and also as the trapped electron distorts it. The elements' energies are our DFT code's too, as the chemical potentials are. The structures, the spins, the orbitals that decide which states count, the band masses and the relaxation that follows a capture are VASP's. So are r²SCAN's own gap and band edges above.", "It isn't known whether the defect can turn negative.", "At a charge of +2, it has 4 O at 1.83 to 2.02 Å. At a charge of +1 the defect has the localised electron. It is shared by two Zn, which close from 2.28 to 2.14 Å and hold 25% of its orbital each.", "These energies put the crystal 24 meV per atom above its competing phases of other formulas, which is within the functional's error, so it is taken as level with them, which narrows the chemical potentials' range or fixes them.", "The following capture's numbers are only for information, and aren't settled, since the energy of one of its two charges isn't. At a charge of +1 the defect can capture a hole from the valence-band top, which frees 3.61 eV. The atoms then move, by 6.4 amu^½ Å in mass-weighted distance, and give 1.34 eV to phonons, so the emission peaks at 2.27 eV. Of that relaxation, 0.42 eV is the correction for the cell's size, mostly for the ions' polarisation beyond it. The motion and its forces are only those within the cell. By the forces that set off that motion, the phonons' mean energy is 69 meV, and so the Huang–Rhys factor is 19. That makes the band 0.72 eV wide at half its height in the cold, and 0.77 eV at 300 K. The two states' parabolas cross 0.96 eV up, which is the classical barrier to capture without light. Any error in HSE06's gap passes into these energies.", "These further numbers aren't settled. By r²SCAN's own states, at +2, +1 and 0, without the trapped one, (+1/0) lies 0.32 eV below the conduction-band bottom.", "At a charge of +1 the electron is loosely trapped. In our tests such ones came out up to 1.1 eV deeper than in HSE06, so that charge's energy and levels aren't settled. Whether a charge more negative than +1 is stable isn't known, since that turns on an energy that this method can't give.", "These numbers aren't settled, and are only for information. With the Fermi level at the valence-band top, the formation energy came out at 2.61 eV at a charge of +1 and 7.87 eV or less at 0. A bound isn't a run's energy, but that of the next charge with a weakly bound carrier added. A localised carrier's energy is from an orbital of the distorted cell without it, and moves with its band edge from r²SCAN to HSE06. Counted from the valence-band top, the runs put the level (+2/+1) at 3.61 eV.", "O₂ is taken as no richer than at 1000 K and 1 bar, and all else is at 0 K. With the Fermi level less than 0.50 eV above the valence-band top its energy is below zero, so it would form until it had pushed the Fermi level back.", "Another form of this crystal is 1 meV per atom lower, so this one may be unstable to a distortion that this supercell can't hold."]}, "run_times": {"this_property": ["Our DFT code, r²SCAN single point (8 atoms, 120 k-points): 3 s on 4 vCPUs (AMD EPYC).", "Our DFT code, HSE06 single point with band energies (8 atoms, 105 k-points, bands at 4 k-points): 17 s on 16 vCPUs (Intel Xeon).", "Our DFT code, r²SCAN single point with band energies (8 atoms, 250 k-points, bands at 4 k-points): 4 s on 4 vCPUs (AMD EPYC).", "Our DFT code, r²SCAN DFPT Γ-point phonons, permittivity and Born charges with their ground state (8 atoms, 120 k-points, further k-points of its own for the field's response): 10 s on 16 vCPUs (AMD EPYC).", "pydefect, finite-size charge corrections, 12 runs: 2 to 6 s each on 4 vCPUs (AMD EPYC), summing to 41 s.", "Our DFT code, r²SCAN single point, 5 runs (1 k-point): from 53 s (96 atoms) to 2.0 min (97 atoms, spin-polarised, charged cell) on 4 vCPUs (Intel Xeon), summing to 5.9 min.", "Our DFT code, r²SCAN single point with band energies (8 atoms, 250 k-points, bands at 22 k-points): 15 s on 4 vCPUs (Intel Xeon).", "Its runs, timed or not, include those on the perfect crystal, and any on an element, but not those behind its hull of competing phases."]}}